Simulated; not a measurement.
{"formula": "RbClO3", "space_group": "R3m", "property": "relaxed structure and ground state", "method": {"name": "rVV10", "program": "VASP 6.6.1", "in_general": "The crystal is relaxed with density functional theory in VASP, a plane-wave PAW code, using rVV10, a nonlocal van der Waals functional, with spin. DFT starts from a learned potential's guess (PET-MAD or PET-OMat) where that lies near the starting structure, and from the starting structure too where the guess goes far. A few collinear magnetic orders are tried wherever a moment survives, and the relaxation keeps the starting symmetry unless such an order lowers it. All this is at 0 K, for perfectly ordered crystals, without zero-point energy, spin–orbit coupling or a Hubbard U. VASP gives the energies, forces and stresses, and our own optimiser moves the atoms and the cell, with the stress corrected for the finite cutoff."}, "values": {"volume_Å3_per_atom": 17.05, "density_g_per_cm3": 3.29, "formation_energy_eV_per_atom": -0.836, "band_gap_eV": 4.87, "least_direct_gap_eV": 4.87, "magnetic_order": "none"}, "structure": {"cell": {"a": 6.041, "c": 8.093}, "sites": [["Rb", "3a", 0, 0, 0], ["Cl", "3a", 0, 0, 0.467], ["O", "9b", 0.1348, 0.8652, 0.3949]], "relaxed_in": "rVV10", "starting_structure": "a measured one from the Crystallography Open Database", "before_relaxation": {"space_group": "R3m", "cell": {"a": 6.092, "c": 8.173}, "sites": [["Rb", "3a", 0, 0, 0], ["Cl", "3a", 0, 0, 0.4668], ["O", "9b", 0.1296, 0.8704, 0.3981]]}}, "measured": ["Measured at an unlisted temperature: a = 6.092 Å and c = 8.173 Å (Brunton, Materials Research Bulletin 8, 791, 1973; COD 1524107). The relaxed volume is 2.6% smaller. In the measured cell, the relaxed fractional coordinates put every atom within 0.06 Å of its measured place."], "notes_on_the_results": {"notes": ["Relaxed RbClO₃: space group R3m, 5 atoms in the primitive cell, 17.05 Å³ per atom, 3.29 g/cm³", "Neighbours: Rb has 12 O (3 at 3.03, 6 at 3.08 and 3 at 3.49 Å) [distorted RbO₁₂ cuboctahedron]. Cl has 3 O at 1.53 Å. O has 1 Cl at 1.53 Å and 4 Rb (1 at 3.03, 2 at 3.08 and 1 at 3.49 Å). The shortest Rb–Cl distance is 3.65 Å.", "Formation energy: −0.836 eV per atom, from bcc Rb (space group Im-3m), Cl₂ molecules and O₂ molecules.", "Magnetism: no moments survive from a start with parallel spins.", "Band gap (rVV10): 4.87 eV, direct, at the zone-boundary point k = (0, 0, 1.5). Here k is in the reciprocal axes of the conventional cell."]}, "run_times": {"this_calculation": ["VASP, rVV10 single point, 2 runs (5 atoms): 15 s (54 k-points, spin-polarised, light settings) and 19 s (256 k-points) on 16 vCPUs (AMD EPYC).", "The learned potential PET-OMat, finite-difference Hessian to precondition DFT's relaxation (5 atoms): 12 s on 4 vCPUs (Intel Xeon).", "VASP, rVV10 relaxation (5 atoms, 54 k-points, 4 steps): 60 s on 16 vCPUs (AMD EPYC).", "VASP, rVV10 single point with band energies (5 atoms, 108 k-points, bands at 103 k-points): 24 s on 16 vCPUs (AMD EPYC).", "Together these used 32 vCPU-minutes."]}}